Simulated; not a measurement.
{"material": "amorphous SiO₂/largely crystalline HfO₂ with an oxide layer of 50% B and 50% Pa, at 3.6×10¹⁴ cations/cm²", "family": "thinner and thicker dipole layers between amorphous silica and largely crystalline hafnia", "design": {"dopant": "Pa", "codopant": "B", "share": 50, "cations": 4}, "added_cations_1e14_per_cm2": {"B": 1.81, "Pa": 1.81}, "method": "Learned potentials made this structure. NEP89 quenched the two films, and PET-MAD relaxed them, and then, with every mass set to 25 u, melted the middle of the stack at 5000 K, held it at 3200 K for 4.5 ps, cooled it to 1400 K in 9 ps and then to 100 K, and relaxed it. r²SCAN at 500 eV (PAW, Γ point, dipole correction) then relaxed it for up to 12 steps, towards 0.12 eV/Å. Atoms tagged 0 stayed where the potentials put them, and those tagged 2 moved as one body. The undoped stacks' and crystalline oxides' values were calculated beforehand in the DFT code, with the same PAW files. A threshold shift is the vacuum step of a blank, which is the same stack with a layer of HfO₂, less this stack's. The blank's layer has as many cations as this one. What HSE06 adds to the blank is taken from a blank with eight. No cell was tested for whether bonds still join the silica to the hafnia.", "check_against_measurements": "At this dose the method failed its check. With La, Al and Y, mean shifts from the blank were 0.165 V off, where predicting no shift gives 0.166, though the three came out in the measured order. From the stack with no layer, which wasn't the check's zero, they were 0.05 V off. The measured values were interpolated or scaled from other doses, and the other elements and quantities are unchecked at this one. No measured shift was compared for B. No measured shift was compared for Pa.", "limits": "There is no silicon channel, gate metal or fixed charge, and the layer was put at the interface by hand. The potentials have no explicit long-range electrostatics. PET-MAD's energies favour large dipoles more than r²SCAN's do, so it probably exaggerates differences between layers. The slab's free faces can set its gap. The melt's height is fixed by an assumed volume for each oxide, which the added thickness mostly repeats.", "note": "This is one small glass. Its step scatters from glass to glass by 0.6 to 1.2 V, depending on the layer, so only the mean of many is a prediction. A state's shares are as the DFT code divides it among the atoms, and another division would give other shares.", "zero_of_the_shifts": "The blank only adds HfO₂ to HfO₂, which should shift nothing, yet its vacuum step lies 0.21 ± 0.05 V from that of the stack with no layer, for an unknown cause. So the zero of these shifts is unsure by about that much, and those from the blank were mostly more negative than the measured ones.", "threshold_shift_of_all_cells_V": {"mean": -0.231, "standard_error": 0.065, "cells": 126, "mean_from_the_stack_with_no_layer": -0.014}, "r2SCAN": {"vacuum_step_hafnia_less_silica_eV": -2.392, "slab_gap_eV": 2.829, "highest_filled_state_shares": {"O": 0.96, "Si": 0.03, "Hf": 0.01, "Pa": 0.0, "B": 0.0}, "lowest_empty_state_shares": {"O": 0.11, "Si": 0.0, "Hf": 0.02, "Pa": 0.87, "B": 0.0}, "threshold_shift_V": 0.574, "largest_force_left_eV_per_angstrom": 0.109, "dopants": {"B": {"effective_coordination_number": 2.93, "oxygen_bond_angstrom": 1.373, "share_of_its_oxygens_on_Si": 0.5, "share_of_its_oxygens_on_Hf": 0.5}, "Pa": {"effective_coordination_number": 5.47, "oxygen_bond_angstrom": 2.221, "share_of_its_oxygens_on_Si": 0.42, "share_of_its_oxygens_on_Hf": 0.92}}, "Si_O_Si_bridges": 40, "oxygens_on_one_Si": 16, "O_O_bonds": 0}, "structure_from_the_learned_potentials": {"cell_angstrom": [10.5, 10.5, 28.0], "elements": "O O O Si O O Si Si O O O O O O Si O O Si Si O O O Si O O Si Si Si Si O O O Si Si O O O O O O O O O Si O Si O O O O O O Si Si Si O Si O Si O Si O O Si O Si Si O O O O O O O Hf Hf O O O Hf O O O Hf O Hf Hf O O O O Hf O Hf O O Hf O Hf O Hf O O Hf O Hf O O O O O O Hf O O O O Hf Hf Hf O O O O O Hf O Hf O O O Hf Hf Hf O O Hf O Hf O O O O O O O Pa B O Pa O O O O B O", "tags": "010101000100110001111001111100000010100001110011001100111000000011110011212111122111122221111111211112222122122221112211222111121211211221221121111111111111", "positions_angstrom": [[1.491, 1.993, 8.843], [2.37, 4.332, 10.259], [9.067, 2.102, 5.337], [8.485, 5.062, 12.555], [9.126, 8.83, 7.494], [9.63, 5.405, 13.691], [10.117, 4.784, 8.218], [3.852, 3.66, 6.506], [1.049, 8.034, 7.561], [2.444, 7.048, 9.813], [8.272, 7.332, 5.494], [5.706, 0.946, 8.064], [7.323, 2.03, 9.926], [0.268, 10.203, 8.901], [5.2, 6.271, 7.12], [8.322, 10.027, 5.299], [3.523, 3.583, 8.066], [0.484, 1.063, 9.74], [2.979, 3.852, 16.032], [0.871, 6.4, 11.627], [7.31, 0.185, 14.635], [2.605, 4.09, 5.593], [10.39, 8.672, 8.497], [3.188, 10.311, 12.048], [8.133, 8.002, 14.793], [8.519, 2.173, 11.048], [6.04, 9.539, 10.81], [1.53, 5.726, 10.278], [1.323, 4.971, 5.968], [8.034, 4.657, 5.691], [4.728, 7.453, 6.114], [4.507, 6.543, 8.568], [7.152, 0.854, 8.815], [3.943, 8.838, 6.41], [9.948, 8.386, 12.511], [4.949, 4.838, 6.416], [0.034, 5.147, 9.725], [9.481, 3.463, 7.514], [6.614, 1.457, 5.618], [8.233, 0.871, 7.596], [0.058, 4.29, 5.228], [7.07, 9.908, 9.578], [3.916, 2.209, 12.839], [3.795, 7.817, 9.232], [1.112, 4.947, 7.596], [1.286, 8.006, 5.949], [9.774, 2.089, 10.021], [3.587, 1.995, 10.304], [4.82, 10.1, 5.984], [6.773, 6.34, 7.381], [8.53, 3.622, 11.795], [10.044, 7.889, 9.856], [9.26, 3.594, 5.897], [5.319, 1.043, 6.473], [2.729, 2.984, 9.354], [2.69, 9.469, 14.73], [4.026, 1.116, 11.608], [9.29, 6.03, 7.579], [9.034, 8.709, 5.87], [0.013, 8.662, 5.22], [8.076, 6.075, 6.498], [2.578, 8.879, 5.56], [1.52, 6.485, 5.471], [8.101, 0.973, 5.973], [4.81, 8.54, 10.302], [9.969, 7.232, 11.335], [3.158, 8.017, 15.348], [4.632, 7.452, 15.135], [3.565, 8.89, 7.989], [4.25, 2.17, 6.077], [0.192, 8.562, 16.696], [5.472, 0.494, 11.291], [6.797, 5.366, 22.073], [5.233, 3.46, 18.775], [4.085, 5.603, 22.173], [4.415, 9.074, 18.433], [6.924, 5.466, 15.805], [10.498, 9.984, 14.394], [0.847, 0.602, 11.249], [4.201, 1.7, 22.212], [8.109, 0.251, 22.215], [10.126, 5.972, 16.611], [2.25, 5.083, 16.846], [9.366, 8.824, 18.403], [2.72, 3.572, 19.059], [6.866, 7.293, 21.387], [1.302, 3.559, 20.604], [5.163, 7.316, 22.606], [10.382, 3.483, 22.192], [5.092, 6.966, 17.967], [7.801, 2.183, 17.175], [8.305, 9.816, 13.217], [7.33, 4.518, 18.641], [1.371, 6.858, 17.368], [8.202, 1.344, 19.87], [5.392, 0.323, 18.905], [9.459, 9.073, 22.008], [0.04, 7.171, 18.93], [3.894, 5.176, 18.467], [1.924, 1.493, 13.971], [9.492, 1.686, 18.242], [7.925, 8.051, 22.78], [8.212, 6.176, 20.242], [9.075, 5.102, 21.767], [5.592, 1.949, 20.78], [4.015, 1.89, 18.156], [2.615, 2.109, 21.131], [4.795, 5.39, 20.358], [0.321, 10.349, 18.731], [2.23, 5.015, 21.61], [2.879, 10.492, 22.372], [8.384, 9.006, 20.298], [6.287, 3.871, 20.625], [2.458, 6.476, 19.128], [3.166, 9.353, 20.072], [9.855, 3.632, 18.266], [10.158, 6.762, 22.253], [4.074, 8.929, 21.842], [6.346, 7.364, 16.389], [6.843, 0.484, 16.464], [4.532, 3.65, 22.687], [5.393, 0.01, 22.333], [7.92, 3.29, 21.671], [8.411, 10.305, 17.535], [8.04, 7.391, 17.66], [9.116, 5.477, 18.463], [6.755, 3.366, 14.915], [9.286, 1.794, 21.549], [5.298, 1.822, 16.652], [0.107, 0.345, 22.16], [3.014, 0.136, 17.859], [6.454, 3.627, 16.949], [6.729, 0.11, 20.707], [1.434, 10.343, 12.918], [2.655, 2.383, 16.663], [2.778, 7.343, 22.068], [1.588, 0.213, 20.639], [5.781, 9.278, 16.847], [1.194, 6.82, 20.861], [5.699, 8.764, 20.439], [0.268, 1.863, 20.085], [10.457, 5.105, 20.227], [0.736, 8.789, 20.976], [0.021, 1.488, 16.486], [6.949, 8.989, 12.031], [2.93, 8.241, 17.006], [10.007, 7.209, 14.794], [2.929, 2.438, 13.745], [8.659, 6.279, 11.48], [1.362, 0.119, 16.225], [7.095, 5.206, 13.384], [2.905, 3.636, 14.439], [1.794, 7.085, 15.088], [4.466, 4.351, 16.576], [6.914, 4.649, 14.621], [8.558, 0.947, 12.112]]}, "structure_after_r2SCAN": {"cell_angstrom": [10.5, 10.5, 28.0], "elements": "O O O Si O O Si Si O O O O O O Si O O Si Si O O O Si O O Si Si Si Si O O O Si Si O O O O O O O O O Si O Si O O O O O O Si Si Si O Si O Si O Si O O Si O Si Si O O O O O O O Hf Hf O O O Hf O O O Hf O Hf Hf O O O O Hf O Hf O O Hf O Hf O Hf O O Hf O Hf O O O O O O Hf O O O O Hf Hf Hf O O O O O Hf O Hf O O O Hf Hf Hf O O Hf O Hf O O O O O O O Pa B O Pa O O O O B O", "tags": "010101000100110001111001111100000010100001110011001100111000000011110011212111122111122221111111211112222122122221112211222111121211211221221121111111111111", "positions_angstrom": [[1.491, 1.993, 8.843], [2.37, 4.307, 10.273], [9.067, 2.102, 5.337], [8.322, 5.004, 12.411], [9.126, 8.83, 7.494], [9.41, 5.415, 13.572], [10.117, 4.784, 8.218], [3.852, 3.66, 6.506], [1.049, 8.034, 7.561], [2.434, 7.031, 9.829], [8.272, 7.332, 5.494], [5.706, 0.946, 8.064], [7.279, 2.032, 9.917], [0.278, 10.194, 8.887], [5.2, 6.271, 7.12], [8.322, 10.027, 5.299], [3.523, 3.583, 8.066], [0.47, 1.063, 9.708], [2.756, 3.75, 15.866], [0.806, 6.364, 11.611], [7.153, 0.133, 14.487], [2.605, 4.09, 5.593], [10.39, 8.672, 8.497], [3.138, 10.249, 11.917], [7.944, 7.947, 14.727], [8.494, 2.118, 11.006], [6.02, 9.514, 10.774], [1.532, 5.7, 10.282], [1.323, 4.971, 5.968], [8.034, 4.657, 5.691], [4.728, 7.453, 6.114], [4.507, 6.543, 8.568], [7.152, 0.854, 8.815], [3.943, 8.838, 6.41], [9.727, 8.192, 12.453], [4.949, 4.838, 6.416], [0.036, 5.124, 9.725], [9.481, 3.463, 7.514], [6.614, 1.457, 5.618], [8.233, 0.871, 7.596], [0.058, 4.29, 5.228], [7.073, 9.905, 9.57], [3.814, 2.124, 12.798], [3.778, 7.807, 9.222], [1.112, 4.947, 7.596], [1.286, 8.006, 5.949], [9.738, 2.063, 9.972], [3.613, 1.972, 10.256], [4.82, 10.1, 5.984], [6.773, 6.34, 7.381], [8.495, 3.528, 11.795], [10.022, 7.864, 9.83], [9.26, 3.594, 5.897], [5.319, 1.043, 6.473], [2.734, 2.975, 9.344], [2.567, 9.371, 14.539], [3.997, 1.065, 11.546], [9.29, 6.03, 7.579], [9.034, 8.709, 5.87], [0.013, 8.662, 5.22], [8.076, 6.075, 6.498], [2.578, 8.879, 5.56], [1.52, 6.485, 5.471], [8.101, 0.973, 5.973], [4.786, 8.534, 10.284], [9.864, 7.096, 11.235], [3.003, 7.915, 15.139], [4.458, 7.312, 14.933], [3.565, 8.89, 7.989], [4.25, 2.17, 6.077], [0.034, 8.481, 16.515], [5.463, 0.46, 11.301], [6.632, 5.257, 21.842], [5.078, 3.366, 18.562], [3.92, 5.494, 21.941], [4.269, 8.96, 18.222], [6.718, 5.369, 15.58], [10.375, 9.793, 14.232], [0.812, 0.6, 11.216], [4.037, 1.591, 21.981], [7.944, 0.142, 21.983], [9.971, 5.924, 16.41], [2.059, 4.993, 16.677], [9.162, 8.708, 18.173], [2.565, 3.491, 18.851], [6.702, 7.184, 21.155], [1.138, 3.45, 20.372], [4.999, 7.207, 22.374], [10.218, 3.374, 21.961], [4.925, 6.873, 17.745], [7.616, 2.096, 16.935], [8.239, 9.772, 13.137], [7.166, 4.424, 18.398], [1.214, 6.773, 17.182], [8.032, 1.246, 19.642], [5.266, 0.213, 18.666], [9.295, 8.964, 21.776], [-0.133, 7.079, 18.736], [3.747, 5.11, 18.25], [1.812, 1.371, 13.898], [9.297, 1.607, 17.987], [7.761, 7.942, 22.548], [8.047, 6.067, 20.01], [8.91, 4.994, 21.535], [5.428, 1.84, 20.548], [3.842, 1.818, 17.972], [2.451, 2.0, 20.899], [4.631, 5.281, 20.126], [0.183, 10.256, 18.424], [2.066, 4.906, 21.378], [2.715, 10.383, 22.14], [8.22, 8.897, 20.066], [6.122, 3.762, 20.393], [2.308, 6.406, 18.918], [2.999, 9.239, 19.854], [9.688, 3.532, 17.999], [9.994, 6.654, 22.021], [3.91, 8.82, 21.611], [6.211, 7.284, 16.127], [6.622, 0.39, 16.29], [4.368, 3.541, 22.456], [5.228, -0.099, 22.101], [7.755, 3.181, 21.44], [8.186, 10.197, 17.361], [7.86, 7.285, 17.471], [8.952, 5.376, 18.234], [6.497, 3.28, 14.664], [9.122, 1.686, 21.318], [5.098, 1.737, 16.447], [-0.057, 0.236, 21.928], [2.848, 0.054, 17.721], [6.266, 3.534, 16.711], [6.564, 0.001, 20.475], [1.408, 10.253, 12.83], [2.453, 2.271, 16.494], [2.614, 7.234, 21.837], [1.424, 0.104, 20.408], [5.566, 9.168, 16.599], [1.03, 6.711, 20.629], [5.535, 8.655, 20.208], [0.096, 1.752, 19.843], [10.285, 4.981, 19.982], [0.572, 8.68, 20.744], [-0.179, 1.316, 16.247], [6.903, 8.906, 11.98], [2.758, 8.19, 16.795], [9.858, 7.194, 14.619], [2.775, 2.342, 13.638], [8.548, 6.139, 11.266], [1.206, -0.033, 16.166], [6.888, 5.141, 13.159], [2.665, 3.571, 14.274], [1.632, 6.991, 14.924], [4.258, 4.226, 16.382], [6.685, 4.562, 14.384], [8.54, 0.864, 12.027]]}, "run_times": ["melt and quench of 2 cells with the learned potential PET-MAD, 64 runs (156 atoms): 2,902 to 4,770 s each on 4 vCPUs (AMD EPYC).", "r²SCAN relaxation, 127 runs (156 atoms): 248 to 3,036 s each on 16 vCPUs (AMD EPYC, Intel Xeon).", "HSE06 single point, 4 runs (156 atoms): 382 to 562 s each on 16 vCPUs (AMD EPYC)."]}